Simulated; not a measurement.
{"formula": "LaCu2GaP", "space_group": "I4mm", "property": "electric field gradients and quadrupole couplings", "method": {"name": "r²SCAN", "program": "dft", "known_error": "In our tests on 74 crystals, 83 quadrupole couplings of various elements lay typically 10% from the measured ones, and within 25% four times in five, though small ones can be far off."}, "notes": ["The gradients are for atoms at rest. Vzz is the tensor's principal value of largest size. A coupling is the size of eQVzz/h, for the isotope's tabulated quadrupole moment Q (Stone, IAEA, INDC(NDS)-0833, 2021)."], "caution": "Some of these results are doubtful; see the notes after them.", "values": {"sites": {"La": {"Vzz_1e21_V_per_m2": 1.72, "asymmetry": 0.0, "isotope": "139La", "quadrupole_coupling_size_MHz": 8.57, "highest_NQR_line_MHz": 1.84}, "Cu": {"Vzz_1e21_V_per_m2": -1.64, "asymmetry": 0.21, "Vzz_axis": "along c", "isotope": "63Cu", "quadrupole_coupling_size_MHz": 8.71, "highest_NQR_line_MHz": 4.39}, "Ga": {"Vzz_1e21_V_per_m2": 5.53, "asymmetry": 0.0, "isotope": "69Ga", "quadrupole_coupling_size_MHz": 22.9, "highest_NQR_line_MHz": 11.4}, "P": {"Vzz_1e21_V_per_m2": 3.52, "asymmetry": 0.0}}}, "structure": {"cell": {"a": 4.129, "c": 10.129}, "sites": [["La", "2a", 0, 0, 0], ["Cu", "4b", 0, 0.5, 0.2451], ["Ga", "2a", 0, 0, 0.3737], ["P", "2a", 0, 0, 0.6187]], "relaxed_in": "r²SCAN", "starting_structure": "a calculated one from the Open Quantum Materials Database"}, "ground_state": {"method": "r²SCAN", "program": "dft", "energy_above_hull_meV_per_atom": 97, "magnetic_order": "none"}, "notes_on_the_results": {"notes": ["By Löwdin's projections, Cu's d orbitals hold 9.70 electrons, and dxy + dx²−y² − (dxz + dyz)/2 − dz² is +0.02, with z along the axis of Vzz. These counts move charge from anions to cations, so they compare only between sites with like neighbours, and to about 0.03 electron. A positive imbalance makes Vzz more positive, but uneven p orbitals, which aren't counted, often outweigh it.", "At La, Ga and P, a coarser mesh of k-points may change the gradient by up to a quarter, or by 0.04 × 10²¹ V/m² where it is small."]}, "run_times": {"this_property": ["r²SCAN single point with electric field gradients, 2 runs (5 atoms): 29 s (2,304 k-points) and 46 s (4,608 k-points) on 4 vCPUs (AMD EPYC).", "r²SCAN single point (5 atoms, 972 k-points): 18 s on 4 vCPUs (AMD EPYC).", "Together these used 6.2 vCPU-minutes."]}}